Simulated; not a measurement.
{"material": "amorphous H₃₂N₃₁Si₃₀B₇ at 2.419 g/cm³", "nominal_atomic_percent": {"B": 7.0, "H": 32.0, "N": 31.0, "Si": 30.0}, "how_its_cells_were_made": "Learned potentials (NEPs) cooled 6 melts of about 128 atoms (starting temperature 3500 to 3800 K) at 7.8 to 33 K/ps, at the stated density. Of several coolings of each, the amorphous one of lowest energy was annealed by the learned potential PET-MAD. The amorphous ones were 1 from NEP89 and 5 from the NEP fitted to PBEsol. VASP, in r²SCAN+rVV10 without spin, then relaxed each glass's atoms at 0 K. Springs hindered gas molecules from forming while it was hot. The density is an input. So fast a quench leaves far more dangling bonds than a real film has, and the composition may really crystallise or unmix.", "cell": "Number 1 of 6. One cell's values scatter about the glass's.", "atoms_in_the_cell": {"B": 9, "H": 41, "N": 40, "Si": 39}, "structure": {"method": "A learned potential's quench, last relaxed in r²SCAN+rVV10 by our DFT code.", "cubic_cell_side_angstrom": 10.719, "positions_angstrom": {"B": [[10.19, 2.32, 9.1], [3.61, 0.84, 9.86], [6.83, 0.91, 6.7], [9.28, 9.42, 3.19], [5.03, 8.2, 4.31], [3.58, 6.9, 5.83], [10.7, 6.78, 10.59], [10.03, 4.79, 2.76], [9.2, 10.21, 0.62]], "H": [[0.28, 4.62, 2.09], [0.96, 7.44, 10.43], [9.59, 7.92, 8.48], [0.4, 5.46, 6.01], [6.37, 2.68, 0.88], [4.26, 3.49, 10.59], [5.68, 1.39, 4.07], [1.08, 9.14, 1.07], [7.04, 1.23, 9.74], [3.66, 2.02, 9.86], [6.07, 3.44, 6.18], [1.68, 0.57, 1.78], [7.03, 1.19, 2.7], [7.79, 3.28, 5.49], [1.17, 5.52, 3.79], [0.29, 2.44, 9.96], [8.64, 2.38, 1.56], [9.54, 3.69, 6.68], [5.13, 7.56, 7.75], [1.78, 7.74, 7.88], [1.85, 3.51, 9.93], [5.76, 5.49, 6.11], [1.54, 2.67, 7.36], [3.59, 7.67, 0.9], [1.56, 7.4, 5.12], [4.71, 7.75, 10.03], [2.78, 8.51, 9.98], [0.86, 2.58, 0.91], [2.37, 5.76, 2.32], [2.56, 4.26, 5.83], [4.58, 2.9, 3.0], [9.49, 6.41, 7.12], [3.96, 2.63, 5.47], [1.21, 7.54, 2.77], [4.72, 1.51, 1.79], [9.72, 3.54, 0.89], [2.79, 4.02, 3.76], [10.65, 7.67, 6.77], [10.17, 1.47, 2.55], [6.13, 2.94, 9.19], [2.88, 3.65, 1.32]], "N": [[0.05, 5.39, 10.28], [3.98, 8.2, 5.35], [4.0, 3.52, 7.84], [8.1, 5.78, 5.04], [7.38, 7.87, 6.64], [1.36, 9.7, 5.98], [8.47, 9.75, 10.14], [0.63, 9.42, 8.67], [2.16, 0.32, 9.75], [9.12, 5.96, 2.58], [3.86, 0.12, 5.18], [5.51, 9.42, 3.43], [3.49, 9.69, 7.71], [2.61, 9.77, 3.14], [1.79, 5.23, 8.03], [6.99, 3.8, 3.14], [5.48, 1.21, 7.17], [6.92, 7.49, 1.6], [9.48, 7.43, 0.3], [5.52, 6.95, 3.91], [8.61, 9.77, 1.97], [9.69, 3.84, 3.81], [9.14, 3.27, 9.11], [7.56, 4.97, 7.78], [4.13, 7.87, 1.73], [7.28, 7.37, 9.25], [7.97, 1.73, 7.05], [10.34, 0.29, 0.31], [10.28, 1.31, 5.28], [10.39, 1.22, 8.24], [10.66, 9.77, 3.46], [7.95, 5.22, 0.02], [5.4, 5.39, 9.4], [9.38, 9.91, 6.6], [4.91, 5.22, 1.86], [8.53, 8.54, 4.17], [6.88, 10.49, 5.7], [6.14, 9.81, 8.6], [2.92, 5.77, 10.52], [6.19, 10.27, 0.76]], "Si": [[0.14, 9.09, 7.08], [3.25, 5.09, 1.35], [9.09, 6.85, 4.09], [4.71, 0.09, 8.29], [2.41, 3.85, 7.23], [6.96, 10.49, 9.95], [4.89, 3.75, 9.31], [0.48, 0.25, 9.46], [6.94, 9.22, 1.9], [3.11, 9.58, 6.06], [1.63, 4.95, 9.72], [2.73, 6.65, 7.62], [0.55, 6.35, 4.84], [8.31, 6.52, 1.16], [2.11, 2.74, 3.44], [7.27, 2.47, 2.03], [4.88, 2.7, 6.63], [5.51, 0.07, 4.66], [8.09, 4.19, 4.4], [5.42, 6.82, 2.19], [7.05, 5.68, 9.33], [6.4, 8.22, 8.04], [8.76, 8.16, 9.65], [0.61, 10.7, 4.77], [2.66, 0.62, 4.01], [4.12, 6.52, 9.47], [8.1, 6.25, 6.69], [0.14, 2.73, 4.47], [4.87, 5.67, 4.93], [4.02, 9.47, 2.28], [9.39, 4.33, 10.43], [5.3, 4.16, 3.2], [8.38, 3.43, 7.58], [2.33, 9.51, 9.0], [8.05, 9.18, 5.74], [9.49, 0.91, 6.79], [4.59, 0.36, 0.85], [0.46, 1.3, 1.49], [1.19, 9.0, 2.54]]}}, "density": {"method": "It's an input.", "g_per_cm3": 2.42}, "pressure": {"method": "The static pressure at that density, in r²SCAN+rVV10 by our DFT code.", "known_error": "It was within 1.5 GPa of VASP's in 19 films. It depends on the quench, and isn't a prediction of a deposited film's stress.", "gpa": 4.6}, "thermal_conductivity": {"method": "Calculated by the harmonic theory of Allen and Feldman, in r²SCAN+rVV10 without spin, by our plane-wave PAW DFT code. That relaxed the cell's atoms again at its volume, to 0.003 eV/Å, and found its force constants by perturbation theory, at 500 eV and the k-point (¼, ¼, ¼). They were interpolated to 4×4×4 wavevectors, with the long-ranged forces of the Born charges. A mode's diffusivity sums its couplings to the others by the heat flux, and we gave that sum's delta function a Gaussian's standard deviation of 1.8 meV, which is four spacings of the lower half of the modes. The modes have Bose–Einstein statistics, and the structure is frozen at every temperature. Anharmonicity, the long free paths of sound waves, any electrons' heat and a film's interfaces are left out.", "known_error": "It failed its check, and can read far too low. For 17 films of silicon nitride, silicon and carbon at room temperature, it gave a median 0.7 of the measured value, and 0.4 to 1.0 for eight in ten. It told them apart no better than one constant does. Hydrogenated silicon came out at a third of the measured value, and a bulk diamond-like carbon at under a tenth. Three carbon films read 0.8 to 1.5 at room temperature, and 0.4 to 0.9 at 100 K.", "at_300_k_w_per_m_k": 0.875, "along_x_y_and_z_at_300_k_w_per_m_k": [0.955, 0.821, 0.849], "by_temperature_w_per_m_k": {"100 K": 0.374, "150 K": 0.553, "200 K": 0.688, "250 K": 0.793, "300 K": 0.875, "400 K": 0.992, "500 K": 1.07, "600 K": 1.11}}, "dielectric_response": {"method": "Perturbation theory in r²SCAN+rVV10 by our DFT code, on a shifted 2×2×2 mesh, with the ions' part from the harmonic modes at Γ. One soft mode can dominate that part in a cell.", "known_error": "These weren't checked against measurements, and defect levels in a quenched cell's gap can inflate them. In 16 cells the electronic constant was a median 7% above that of a method in VASP, and the static one 11%.", "electronic_dielectric_constant": 4.53, "static_dielectric_constant": 7.49, "mean_born_charges_e": {"B": 1.58, "H": -0.43, "N": -2.49, "Si": 2.64}}, "run_times": ["r²SCAN+rVV10 relaxation, perturbation theory with a field and Allen–Feldman sums in our DFT code (129 atoms): 995 s on 16 vCPUs (AMD EPYC)."]}